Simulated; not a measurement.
{"formula": "Nb2Ga3Al4", "space_group": "C2/m", "property": "orbital make-up of the electronic states", "method": {"name": "r²SCAN, with Löwdin's projections of the states", "program": "our DFT code", "known_error": "In our tests on 61 crystals, our DFT code and VASP agreed within 0.05 eV on a centre and 1 point on a share nine times in ten, but another choice of orbitals often changes a share by 10 to 60% of itself, and typically moves a centre by 0.1 eV, or by 0.3 for an early metal's d and 0.7 for a metal's p."}, "notes": ["Our DFT code projects the states on free atoms' orbitals, made orthogonal by Löwdin's method, and our own script averages over energy, so counts and shares are approximate.", "A shell's centre is the mean energy of the middle 80% of its filled states, over all its element's atoms, and its marks are the means around their 10% and 90% points. Its count includes its share of the bonds, so a formally empty shell has one too.", "Energies are from the Fermi level, and states are counted down to −17 eV. A shell may have gaps between its marks, so its centre is a mean and needn't be a level. Weight in a distant band can pull a mark far out, and the centre too.", "Densities of states are of both spins, and are converged to about 5%, except beside narrow peaks and in dips. Those at the Fermi level are averaged over about 0.1 eV, so beside a steep edge they take in its tail.", "The rest of the states lies in shells that aren't named, such as most elements' outer s, or in no orbital, as between the atoms. Most metals' empty p shells aren't projected on, so their neighbours' counts and shares take in part of that weight."], "structure": {"cell": {"a": 9.447, "b": 3.755, "c": 8.661, "beta": 110.51}, "sites": [["Nb", "4i", 0.3533, 0, 0.7843], ["Ga", "2a", 0, 0, 0], ["Ga", "4i", 0.3203, 0, 0.4476], ["Al", "4i", 0.0195, 0, 0.6728], ["Al", "4i", 0.3229, 0, 0.111]], "relaxed_in": "r²SCAN", "starting_structure": "a calculated one from the Alexandria database"}, "values": {"filled_shells": {"Nb 4d": {"electrons_per_atom": 4.7, "centre_eV": -2.23, "lower_mark_eV": -5.8, "upper_mark_eV": -0.6}, "Ga 4s": {"electrons_per_atom": 1.0, "centre_eV": -6.64, "lower_mark_eV": -10.1, "upper_mark_eV": -2.3}, "Ga 4p": {"electrons_per_atom": 2.0, "centre_eV": -4.08, "lower_mark_eV": -8.4, "upper_mark_eV": -1.2}, "Al 3p": {"electrons_per_atom": 2.0, "centre_eV": -3.96, "lower_mark_eV": -8.8, "upper_mark_eV": -1.1}}, "states_at_the_fermi_level_per_eV_per_atom": 0.35, "mean_states_per_eV_per_atom_in_ranges_from_the_fermi_level": {"−1.5 to 0 eV": 0.46, "−0.3 to 0 eV": 0.27, "0 to 0.3 eV": 0.37, "0 to 1.5 eV": 0.36}, "shares_at_the_fermi_level_percent": {"Nb 4d": 52, "Al 3p": 26, "Ga 4p": 10, "Ga 4s": 4, "the rest": 9}, "states_at_the_fermi_level_per_eV_per_atom_of_its_element": {"Nb 4d": 0.81, "Ga 4s": 0.037, "Ga 4p": 0.1, "Al 3p": 0.2}}, "ground_state": {"method": "r²SCAN", "program": "our DFT code", "energy_above_hull_meV_per_atom": 104, "magnetic_order": "none"}, "notes_on_the_results": {"notes": ["Within 1.5 eV of the Fermi level the density of states, per eV and atom and averaged over about 0.1 eV, is highest (0.76) at −1.20 eV. Within 1.5 eV of the Fermi level it is lowest (0.23) at −0.30 eV."]}, "run_times": {"this_property": ["Our DFT code, r²SCAN single point with density of states (9 atoms, 11×11×11 k-mesh, 20×20×20 k-mesh for the density of states): 2.4 min on 16 vCPUs (Intel Xeon)."]}}